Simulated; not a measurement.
{"formula": "GdLuHg2", "space_group": "P4/mmm", "property": "Bader charges", "method": {"name": "r²SCAN, with Bader's analysis of the density", "program": "our DFT code", "known_error": "In our tests on over 100 crystals, our DFT code's and VASP's mean charges of an element differed by 0.01 e in the median, and by about 0.3 e at most, in perchlorates, where our DFT code's match a calculation with all the electrons."}, "notes": ["A Bader charge is not an oxidation state: in a salt it's usually smaller, and in an alloy it also counts how the atoms share the space.", "Our own script averages the atoms' charges, and gives any maximum of the density on a bond between two like atoms of a non-metal or metalloid to those atoms.", "Electrons between the atoms, as in an electride, count as an atom's unless the density has a maximum there.", "The values leave out spin–orbit coupling.", "The remaining notes are on the crystal's structure and ground state.", "r²SCAN can choose the wrong magnetic order in a metal."], "caution": "The crystal's structure or ground state is in some doubt; see the notes after the results.", "values": {"mean_charges_e": {"Gd": 1.36, "Lu": 1.61, "Hg": -1.48}, "mean_basin_volumes_Å3": {"Gd": 20.4, "Lu": 16.1, "Hg": 31.4}}, "structure": {"cell": {"a": 3.63, "c": 7.531}, "sites": [["Gd", "1a", 0, 0, 0], ["Lu", "1b", 0, 0, 0.5], ["Hg", "2h", 0.5, 0.5, 0.2698]], "relaxed_in": "r²SCAN", "starting_structure": "a calculated one from the Alexandria database"}, "ground_state": {"method": "r²SCAN", "program": "our DFT code", "energy_above_hull_meV_per_atom": 0, "magnetic_order": "antiferromagnetic"}, "notes_on_the_results": {"notes": ["The remaining notes are on the crystal's structure and ground state.", "Learned potentials relaxed some other structures of this formula and put them higher, and DFT didn't calculate them, so one may still be lower."]}, "run_times": {"this_property": ["Our DFT code, r²SCAN single point with Bader charges (8 atoms, 1,014 k-points, spin-polarised): 47 s on 16 vCPUs (Intel Xeon)."]}}